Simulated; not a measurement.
{"material": "amorphous As₂₀S₄₀Se₄₀", "nominal_atomic_percent": {"As": 20.0, "S": 40.0, "Se": 40.0}, "how_its_cells_were_made": "A learned potential (a NEP) cooled 6 melts of about 100 atoms (starting temperature 1200 K) at 0.7 K/ps, under 0.3 GPa, and another, PET-MAD, annealed them. VASP, in r²SCAN+rVV10 without spin, then relaxed each glass's atoms and volume at 0 K. The melts were cooled under a load, which was chosen to bring six trial glasses near their measured densities. So fast a quench leaves more disorder than a real glass has, and the composition may really crystallise or unmix.", "cell": "Number 2 of 6. One cell's values scatter about the glass's.", "atoms_in_the_cell": {"As": 20, "S": 40, "Se": 40}, "structure": {"method": "A learned potential's quench, last relaxed in r²SCAN+rVV10 by our DFT code.", "cubic_cell_side_angstrom": 14.132, "positions_angstrom": {"As": [[3.01, 0.43, 7.43], [11.19, 2.88, 4.04], [0.56, 0.38, 3.05], [2.01, 7.3, 7.39], [12.52, 13.02, 0.34], [7.91, 5.44, 8.16], [1.59, 7.58, 1.97], [5.9, 13.31, 8.47], [6.38, 2.83, 11.39], [12.76, 13.73, 5.85], [6.78, 0.41, 2.88], [12.31, 6.34, 12.61], [11.5, 6.39, 5.16], [10.33, 6.55, 1.61], [5.18, 8.65, 8.83], [5.41, 11.91, 11.76], [2.98, 3.89, 7.87], [4.92, 2.46, 0.29], [0.74, 0.58, 12.3], [2.03, 11.37, 13.48]], "S": [[10.06, 4.41, 1.02], [5.18, 4.72, 0.02], [1.57, 2.83, 0.72], [9.18, 7.23, 7.48], [6.48, 5.74, 3.0], [12.53, 4.72, 3.92], [12.78, 0.75, 13.21], [8.98, 8.65, 8.95], [10.6, 8.61, 10.19], [10.73, 11.95, 9.81], [1.96, 13.67, 13.85], [3.84, 13.2, 9.19], [12.31, 9.27, 3.09], [7.19, 2.59, 0.58], [1.9, 9.78, 2.41], [0.66, 10.66, 1.04], [9.14, 4.14, 6.72], [12.72, 6.22, 7.07], [10.27, 3.28, 10.06], [7.4, 12.51, 5.38], [8.83, 7.49, 0.18], [4.53, 1.88, 12.26], [4.76, 5.35, 1.94], [2.91, 7.67, 0.1], [4.82, 1.53, 6.97], [1.96, 2.18, 2.59], [7.61, 3.2, 5.68], [0.23, 11.21, 12.11], [8.12, 0.83, 1.12], [14.1, 1.26, 5.08], [4.9, 13.93, 1.6], [8.26, 8.53, 4.14], [12.31, 7.16, 0.58], [5.38, 3.81, 9.62], [7.65, 12.51, 3.36], [5.73, 9.95, 12.92], [11.11, 10.71, 4.02], [6.9, 13.29, 12.9], [12.23, 0.75, 7.74], [4.28, 7.07, 7.44]], "Se": [[1.03, 11.53, 4.97], [12.34, 3.91, 9.67], [0.59, 12.86, 10.72], [9.38, 9.49, 0.89], [10.76, 12.15, 13.11], [10.03, 0.51, 7.69], [6.57, 8.43, 5.54], [3.36, 8.95, 10.38], [12.17, 1.95, 2.02], [1.67, 2.07, 8.71], [1.78, 9.33, 8.71], [6.37, 7.21, 10.48], [11.22, 13.88, 2.26], [9.82, 9.61, 5.37], [0.23, 12.37, 7.03], [0.21, 7.42, 11.84], [11.32, 9.95, 13.72], [12.66, 4.01, 7.35], [4.71, 5.58, 10.78], [1.43, 5.49, 8.87], [9.75, 12.32, 7.81], [8.43, 13.95, 11.52], [11.98, 10.2, 9.42], [5.27, 11.99, 5.79], [6.27, 10.66, 0.8], [5.01, 9.94, 4.66], [9.21, 3.83, 2.98], [4.44, 11.79, 1.82], [1.39, 5.42, 4.6], [8.96, 5.02, 10.35], [2.95, 7.13, 3.92], [2.65, 3.66, 5.4], [12.95, 4.06, 13.08], [13.96, 4.27, 1.07], [2.41, 13.18, 4.0], [13.23, 8.06, 4.67], [6.15, 4.72, 4.98], [7.26, 1.09, 9.88], [1.97, 6.24, 12.86], [6.74, 11.47, 9.84]]}}, "density": {"method": "The volume that VASP's r²SCAN+rVV10 gave after the learned potential's quench.", "known_error": "It was about 4% under the measured density in 32 chalcogenide glasses and films.", "g_per_cm3": 3.49}, "thermal_conductivity": {"method": "Calculated by the harmonic theory of Allen and Feldman, in r²SCAN+rVV10 without spin, by our plane-wave PAW DFT code. That relaxed the cell's atoms again at its volume, to 0.003 eV/Å, and found its force constants by perturbation theory, at 300 eV and Γ. They were interpolated to 4×4×4 wavevectors, with the long-ranged forces of the Born charges. A mode's diffusivity sums its couplings to the others by the heat flux, and we gave that sum's delta function a Gaussian's standard deviation of 0.46 meV, which is four spacings of the lower half of the modes. The modes have Bose–Einstein statistics, and the structure is frozen at every temperature. Anharmonicity, the long free paths of sound waves, any electrons' heat and a film's interfaces are left out.", "known_error": "It usually reads low, and it failed its check on changes. For about 35 chalcogenide glasses and films at room temperature, it gave a median of about 0.75 of the measured value, and 0.6 to 1.15 for eight in ten. Most bulk selenides read about 0.7, as did Ge₂Sb₂Te₅, the best-measured film, while one laboratory's films and two Te-rich glasses mostly read high. It followed the changes among bulk Ge–Ga–Se glasses, but among like tellurides it did worse than assuming none. Other temperatures are unchecked, and many such glasses soften or crystallise below 600 K.", "at_300_k_w_per_m_k": 0.132, "along_x_y_and_z_at_300_k_w_per_m_k": [0.115, 0.155, 0.125], "by_temperature_w_per_m_k": {"100 K": 0.12, "150 K": 0.127, "200 K": 0.129, "250 K": 0.131, "300 K": 0.132, "400 K": 0.132, "500 K": 0.133, "600 K": 0.133}}, "dielectric_response": {"method": "Perturbation theory in r²SCAN+rVV10 by our DFT code, on one shifted k-point, with the ions' part from the harmonic modes at Γ. One soft mode can dominate that part in a cell.", "known_error": "These weren't checked against measurements, and defect levels in a quenched cell's gap can inflate them. In 99 chalcogenide cells the electronic constant was a median 6% above that of a method in VASP, and the static one 9%.", "electronic_dielectric_constant": 6.54, "static_dielectric_constant": 9.68, "mean_born_charges_e": {"As": 1.72, "S": -0.65, "Se": -0.21}}, "run_times": ["r²SCAN+rVV10 relaxation, perturbation theory with a field and Allen–Feldman sums in our DFT code (100 atoms): 805 s on 16 vCPUs (AMD EPYC)."]}